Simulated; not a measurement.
{"formula": "La5Rh2Sb", "space_group": "I4/mcm", "property": "relaxed structure and formation energy", "method": {"name": "r²SCAN", "program": "dft", "known_error": "On alloys and other crystals with few anions or none in our tests, it missed measured formation enthalpies by 0.05 eV per atom and volumes by 1.5% on average. Its competing phases and elements may have used any of our builds. Put on one zero, their energies agreed within 0.13 meV per atom in nine of ten, but about one magnetic run in fifty ended in another state."}, "notes": ["The values with spin–orbit coupling rest on a further run, with no atom moved and the spins started along c. All the others leave it out.", "The hull is built from a list of measured and predicted phases of these elements, in the same method. Most of those were relaxed by a learned potential and then loosely by DFT, which in a few left the potential's cell as it was.", "In our tests the cohesive energies of 22 transition metals missed by 0.4 eV per atom on average, and a compound carries its elements' errors in proportion.", "The states at the Fermi level are averaged over about 0.1 eV.", "A label such as La1 counts that element's sites, in the structure's order.", "The formation energy is relative to double hcp La, fcc Rh and rhombohedral Sb.", "Our list of phases has no other structure of this formula, so none was compared."], "caution": "Some of these results are doubtful; see the notes after them.", "structure": {"cell": {"a": 8.168, "c": 13.892}, "sites": [["La", "4c", 0, 0, 0], ["La", "16l", 0.1579, 0.6579, 0.1353], ["Rh", "8h", 0.3559, 0.8559, 0], ["Sb", "4a", 0, 0, 0.25]], "relaxed_in": "r²SCAN", "before_relaxation": {"source": "a calculated one, made by putting other elements into a structure from the Materials Project or the Crystallography Open Database and relaxing it with the learned potential PET-OMat", "space_group": "I4/mcm", "cell": {"a": 8.184, "c": 13.844}, "sites": [["La", "4c", 0, 0, 0], ["La", "16l", 0.1593, 0.6593, 0.1366], ["Rh", "8h", 0.3604, 0.8604, 0], ["Sb", "4a", 0, 0, 0.25]]}}, "values": {"formation_energy_eV_per_atom": -0.825, "energy_above_hull_meV_per_atom": 34, "cohesive_energy_eV_per_atom": 4.96, "band_gap_eV": 0.0, "states_at_fermi_level_per_eV_per_atom": 0.72, "unenhanced_sommerfeld_coefficient_mJ_per_K2_per_mol_of_atoms": 1.7, "density_g_per_cm3": 7.32, "volume_Å3_per_atom": 28.97, "magnetic_order": "ferromagnetic", "kind_of_order_is_decided_in_this_method": false, "net_moment_μB_per_formula_unit": 0.53, "formation_energy_with_spin_orbit_eV_per_atom": -0.825, "band_gap_with_spin_orbit_eV": 0.0, "states_at_fermi_level_with_spin_orbit_per_eV_per_atom": 0.71, "dimensions_of_bonding": 3, "is_polar": false, "nearest_neighbours_Å": {"La–Rh": 2.96, "La–Sb": 3.47}, "neighbours": {"La1": "4 Rh at 3.14 Å, 2 Sb at 3.47 Å and 8 La at 3.61 Å", "La2": "3 Rh (1 at 2.96 and 2 at 3.10 Å), 2 Sb at 3.47 Å and 5 La at 3.61 to 3.83 Å", "Rh": "8 La (2 at 2.96, 4 at 3.10 and 2 at 3.14 Å) and 1 Rh at 3.33 Å", "Sb": "10 La at 3.47 Å"}, "lowest_mixture_of_other_formulas": [{"formula": "La5Rh3", "space_group": "P-1", "share_of_atoms": 0.5, "formation_energy_eV_per_atom": -0.67, "structure_is_from": "Alexandria"}, {"formula": "La5RhSb2", "space_group": "Pnma", "share_of_atoms": 0.5, "formation_energy_eV_per_atom": -1.047, "structure_is_from": "Alexandria"}], "energy_above_that_mixture_meV_per_atom": 34}, "notes_on_the_results": {"notes": ["DFT reaches this structure both by itself and after a learned potential has taken the relaxation's first steps. No distortion of lower symmetry was looked for, except any that an order of spins or orbitals brings, so the crystal may be unstable against one.", "The magnetic order is undecided, since the lowest states are too close to rank with confidence. DFT often gives a metal weak moments that the real one lacks, so this one's may not be real."]}, "run_times": {"relaxation_and_ground_state": ["The learned potential PET-MAD, first guess at the structure, which DFT may not use (16 atoms): 14 s on 4 vCPUs (AMD EPYC).", "r²SCAN single point, 9 runs (16 atoms): from 15 s (75 k-points, light settings) to 2.4 min (75 k-points, spin-polarised, light settings) on 4 vCPUs (AMD EPYC), summing to 7.5 min.", "r²SCAN single point, 4 runs (16 atoms, spin-polarised): from 22 s to 61 s (both of those: 75 k-points, light settings) on 16 vCPUs (AMD EPYC), summing to 2.8 min.", "r²SCAN relaxation, 3 runs (16 atoms): from 14 s (5×5×5 k-mesh, 3 steps) to 65 s (5×5×5 k-mesh, spin-polarised, 6 steps) on 16 vCPUs (AMD EPYC), summing to 96 s.", "r²SCAN single point with band energies (16 atoms, 200 k-points, bands at 61 k-points, spin-polarised): 63 s on 16 vCPUs (AMD EPYC).", "r²SCAN single point with density of states (16 atoms, 75 k-points, 600-point k-mesh for the density of states, spin-polarised): 29 s on 16 vCPUs (AMD EPYC).", "r²SCAN+SOC single point with density of states (16 atoms, 75 k-points, 600-point k-mesh for the density of states): 2.9 min on 16 vCPUs (AMD EPYC).", "Together these used 2.9 vCPU-hours."]}}